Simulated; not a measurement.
{"formula": "YScO2Se", "space_group": "P2_1/m", "property": "point defect", "of": {"defect": "Zr on Sc's site"}, "method": {"name": "HSE06 supercell at one k-point, with the atoms held where r²SCAN left them after a search in PBEsol, and corrected for its size", "program": "VASP 6.6.1, with our DFT code for the band gap and the permittivities, and pydefect 0.10.1 for the correction"}, "notes": ["Charges from +1 to −1 were calculated, in a supercell of 60 atoms whose images lie 10.1 Å apart. There, at one mean-value k-point, away from Γ, VASP relaxed ten defect structures with PBEsol, and then, with r²SCAN, the best at each charge that the defect held. A relaxation stops, often at its first step in the second functional, once it is predicted to gain under 4 meV more in the first or 8 meV in the second, and that gain is counted. One that runs out of steps may have up to 50 meV left. The size correction (after Kumagai and Oba) uses a static permittivity of 11 to 21 by axis.", "Only the nearest neighbours are listed, so longer bonds may be left out.", "The remaining notes are on the crystal's structure and ground state.", "The gap in r²SCAN is typically 20 to 30% too narrow, by our tests."], "caution": "Some of these results are doubtful; see the notes after them.", "structure": {"cell": {"a": 6.378, "b": 3.935, "c": 7.322, "beta": 110.66}, "sites": [["Y", "2e", 0.1879, 0.25, 0.4343], ["Sc", "2e", 0.1562, 0.25, 0.9269], ["O", "2e", 0.9691, 0.25, 0.1038], ["O", "2e", 0.9861, 0.25, 0.6333], ["Se", "2e", 0.5328, 0.25, 0.2551]], "relaxed_in": "r²SCAN", "starting_structure": "a calculated one from the Alexandria database"}, "values": {"host_band_gap_eV": 3.25, "stable_charges": [1, 0], "further_charges_may_be_stable": true, "transition_levels": [{"charges": "+1/0", "above_valence_band_eV": null, "below_conduction_band_eV": null}]}, "ground_state": {"method": "r²SCAN", "program": "our DFT code", "energy_above_hull_meV_per_atom": 5, "magnetic_order": "none"}, "notes_on_the_results": {"notes": ["VASP then ran HSE06 on two of the defect's structures and on the perfect cell, with the atoms held. Those are the states that were stable in r²SCAN or might become so, with any other spin that lay lowest in PBEsol but that neither of the two could hold, and the hybrid hasn't tested any other charge. The valence-band top is the perfect cell's highest level, moved by r²SCAN's step from its k-point to the true top, and the gap of 3.2 eV is HSE06's by our DFT code.", "As the Fermi level rises through the gap, the defect's charge goes from +1 to 0. (+1/0) isn't settled: at a charge of 0, the study in r²SCAN, with self-interaction taken out, traps its electron, and the hybrid binds it less than that study does, and by under 0.6 eV if at all, on a structure from that study. It isn't known whether the defect can turn negative.", "Counting from the valence-band top, the study from r²SCAN's energies, in the same gap, has (+1/0) at 2.84 eV. That study's energy at a charge of 0 isn't plain r²SCAN's, whose self-interaction tends to spread a carrier. The trapped electron's energy is taken from its orbital, as calculated in the same structure without that carrier.", "At a charge of +1, it has 4 O at 2.05 to 2.09 Å and 1 Se at 2.70 Å, where Sc had 4 O at 2.04 to 2.11 Å and 1 Se at 2.73 Å.", "With self-interaction taken out, the study in r²SCAN traps an electron 0.41 eV from the conduction-band bottom, at a charge of 0. Methods can differ by half an eV or more on such a carrier, even on one structure.", "Where Zr has a partly filled d or f shell, its levels are less sure, since its structures and spins come from semilocal functionals, and a hybrid too can misplace such a shell. At a charge of −1 the extra electrons spread widely from each of the search's usual starting structures that settled in PBEsol, whose conduction band lies too low. So four distorted starting structures were relaxed again at a k-point where that band lies 0.41 eV higher. None gave a settled structure with those electrons localised in the gap. A DX centre isn't ruled out.", "These further numbers aren't settled. A state at a charge of 0 isn't counted, since a carrier is bound less than in r²SCAN with its self-interaction taken out. If it is counted, then by HSE06's own states, at +1 and 0, (+1/0) lies 0.20 eV below the conduction-band bottom.", "No starting structure put a second electron into the first one's distortion, so a state with two may lie lower than any here, which would deepen its level or add one.", "HSE06 often makes so wide a gap too narrow, by a few tenths of an eV or, in the widest, by over 2 eV, so levels may lie further from one edge or both than is given, and one just inside the true gap may be missed."], "on_the_method": {"known_error": "Twenty donors' levels were 0.13 eV from measured ones on average, but the eight deeper than 0.1 eV were 0.3 off and the worst 1.2."}}, "run_times": {"this_property": ["Our DFT code, r²SCAN single point (10 atoms, 54 k-points): 9 s on 4 vCPUs (AMD EPYC).", "Our DFT code, HSE06 single point with band energies (10 atoms, 54 k-points, bands at 3 k-points): 46 s on 16 vCPUs (AMD EPYC).", "Our DFT code, r²SCAN single point with band energies (10 atoms, 120 k-points, bands at 4 k-points): 12 s on 4 vCPUs (AMD EPYC).", "Our DFT code, r²SCAN DFPT Γ-point phonons, permittivity and Born charges with their ground state (10 atoms, 54 k-points, further k-points of its own for the field's response): 26 s on 16 vCPUs (AMD EPYC).", "pydefect, finite-size charge corrections, 14 runs: 2 to 4 s each on 4 vCPUs, summing to 32 s.", "Its runs, timed or not, include those on the perfect crystal, and the semilocal search for the defect's structures."]}}